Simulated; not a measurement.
{"formula": "BaAg2SnSe4", "space_group": "I222", "property": "surface energy and band edges", "of": {"face": "(0 0 1)", "termination": "AgSe2, with BaSn at 1.46 Å beneath it as cut"}, "method": {"name": "r²SCAN+rVV10 on a slab, with HSE06 for the band edges that are marked so", "program": "dft", "known_error": "In our tests on ten faces, ionisation energies were on average 0.4 eV off in HSE06 and 0.8 in r²SCAN, and up to 1.1 and 1.7 too low (MgO), and seven faces' affinities 0.3 and 0.4 eV off on average, and up to 0.9 and 1.2; the surface energy is untested."}, "notes": ["The cut breaks 7.5 Ag–Se (2.95 Å) and 7.5 Ba–Se (3.42 Å) bonds per nm², for the two new faces together.", "The slab is bare and stoichiometric. A learned potential (PET-OMat) chose its cut and starting positions, from which r²SCAN+rVV10 relaxed it, with its middle held. A reconstruction may have been missed.", "The values leave out spin–orbit coupling.", "The remaining notes are on the crystal's structure and ground state.", "r²SCAN+rVV10 puts Cu's and Ag's filled d levels too high, so such a compound's gap is typically 0.6 to 1.1 eV too narrow, and can close."], "structure": {"cell": {"a": 7.14, "b": 7.463, "c": 8.339}, "sites": [["Ag", "4i", 0, 0, 0.3208], ["Ba", "2b", 0.5, 0, 0], ["Sn", "2d", 0, 0.5, 0], ["Se", "8k", 0.205, 0.3019, 0.1738]], "relaxed_in": "r²SCAN+rVV10", "starting_structure": "a measured one from the Crystallography Open Database", "slab": {"atoms": 40, "thickness_A": 20.8, "surface_cell": {"a": 7.14, "b": 7.46, "gamma": 90.0}}}, "values": {"surface_energy_J_per_m2": 0.43, "ionisation_energy_eV": 4.58, "electron_affinity_eV": 4.2, "ionisation_energy_hse06_eV": 4.86, "electron_affinity_hse06_eV": 3.99, "gap_at_face_eV": 0.38, "tensile_surface_stress_averaged_over_directions_N_per_m": 0.8, "outer_atoms_move_out_from_slab_middle_A": {"Se": 0.04, "Ag": -0.23}}, "ground_state": {"method": "r²SCAN+rVV10", "program": "dft", "energy_above_hull_meV_per_atom": 0, "magnetic_order": "none"}, "run_times": {"this_property": ["The learned potential PET-OMat, first guess at the structure, which DFT may not use (8 atoms): 14 s on 4 vCPUs (Intel Xeon).", "The learned potential PET-OMat, screening and relaxations of candidate slabs, 3 runs (at most 128 atoms): from 28 s (1 face) to 3.1 min (12 faces) on 16 vCPUs (Intel Xeon), summing to 5.2 min.", "r²SCAN+rVV10 relaxation in a fixed cell, 5 runs (cell with vacuum): from 32 s (24 atoms, 12 k-points, 5 steps) to 2.2 min (48 atoms, 8 k-points, 8 steps) on 16 vCPUs (AMD EPYC), summing to 4.9 min.", "r²SCAN+rVV10 single point, 7 runs: from 24 s (24 atoms, 16 k-points, cell with vacuum) to 2.2 min (64 atoms, 15 k-points, cell with vacuum) on 16 vCPUs (AMD EPYC), summing to 6.8 min.", "r²SCAN+rVV10 single point, 4 runs: from 32 s (8 atoms, 160 k-points) to 38 s (24 atoms, 6 k-points, cell with vacuum) on 4 vCPUs (AMD EPYC), summing to 2.3 min.", "r²SCAN+rVV10 single point with band energies, 2 runs (40 atoms, 16 k-points, bands at 16 k-points, cell with vacuum): 64 to 67 s each on 16 vCPUs (AMD EPYC).", "r²SCAN+rVV10 single point with band energies, 2 runs (8 atoms, bands at 1 k-point): 15 s (4×4×4 k-mesh) and 17 s (96 k-points) on 4 vCPUs (AMD EPYC).", "HSE06 single point with band energies (8 atoms, 4×4×4 k-mesh, bands at 1 k-point): 26 s on 16 vCPUs (AMD EPYC).", "HSE06 single point, 3 runs: from 35 s (8 atoms, 4×4×4 k-mesh) to 13 min (24 atoms, 6 k-points, cell with vacuum) on 16 vCPUs (AMD EPYC), summing to 21 min.", "Together these used 11 vCPU-hours.", "These runs were for 3 cuts of its faces together."]}}